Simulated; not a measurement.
{"formula": "C14H10HgN6S2", "space_group": "C2/c", "property": "relaxed structure and formation energy", "method": {"name": "r²SCAN+rVV10", "program": "dft", "known_error": "On molecular and organic crystals with hydrogen in our tests, none with a Hubbard U, it put 14 formation energies 0.1 eV per atom below their measured enthalpies, and made volumes 5% too small, on average. Its competing phases and elements may have used any of our builds. Put on one zero, their energies agreed within 0.13 meV per atom in nine of ten, but about one magnetic run in fifty ended in another state."}, "notes": ["The values with spin–orbit coupling rest on a further run, with no atom moved. All the others leave it out.", "The hull is built from a list of measured and predicted phases of these elements, in the same method. Most of those were relaxed by a learned potential and then loosely by DFT, which in a few left the potential's cell as it was.", "The formation energy leaves out zero-point energy, which matters with so much hydrogen.", "An organic compound can lie far above the hull and still keep, since its bonds change only over high barriers.", "The groups are judged by their atoms' distances, and leave out bonds to metals.", "A label such as C1 counts that element's sites, in the structure's order.", "Our list of phases has no other structure of this formula, so none was compared.", "The gap in r²SCAN+rVV10 is typically 20 to 30% too narrow, by our tests."], "structure": {"cell": {"a": 14.257, "b": 6.982, "c": 16.333, "beta": 96.61}, "sites": [["Hg", "4e", 0, 0.008, 0.25], ["C", "8f", 0.0366, 0.4325, 0.6113], ["C", "8f", 0.041, 0.396, 0.1536], ["C", "8f", 0.0501, 0.3731, 0.9294], ["C", "8f", 0.0593, 0.1966, 0.9772], ["C", "8f", 0.1171, 0.3367, 0.3831], ["C", "8f", 0.1282, 0.4928, 0.9266], ["C", "8f", 0.2072, 0.0891, 0.8228], ["N", "8f", 0.0101, 0.0778, 0.5257], ["N", "8f", 0.0341, 0.2822, 0.3433], ["N", "8f", 0.2421, 0.1045, 0.8908], ["H", "8f", 0.0998, 0.3489, 0.6083], ["H", "8f", 0.1072, 0.3456, 0.1856], ["H", "8f", 0.1256, 0.1699, 0.0159], ["H", "8f", 0.176, 0.2399, 0.3804], ["H", "8f", 0.1961, 0.4537, 0.9588], ["S", "8f", 0.1619, 0.0666, 0.7249]], "relaxed_in": "r²SCAN+rVV10", "before_relaxation": {"source": "a measured one from the Crystallography Open Database", "space_group": "C2/c", "cell": {"a": 14.363, "b": 7.025, "c": 16.844, "beta": 98.1}, "sites": [["Hg", "4e", 0, 0.0266, 0.25], ["C", "8f", 0.0383, 0.4284, 0.6105], ["C", "8f", 0.0436, 0.4026, 0.1537], ["C", "8f", 0.048, 0.3715, 0.9305], ["C", "8f", 0.0579, 0.1951, 0.9778], ["C", "8f", 0.1141, 0.3441, 0.3829], ["C", "8f", 0.1259, 0.4892, 0.9275], ["C", "8f", 0.2043, 0.0853, 0.8255], ["N", "8f", 0.011, 0.0787, 0.5256], ["N", "8f", 0.0311, 0.29, 0.3426], ["N", "8f", 0.2392, 0.1004, 0.891], ["H", "8f", 0.0929, 0.3528, 0.609], ["H", "8f", 0.1027, 0.3651, 0.1819], ["H", "8f", 0.1154, 0.1674, 0.0109], ["H", "8f", 0.1673, 0.2647, 0.3808], ["H", "8f", 0.1858, 0.4557, 0.9553], ["S", "8f", 0.1579, 0.061, 0.7283]]}}, "values": {"formation_energy_eV_per_atom": 0.128, "energy_above_hull_meV_per_atom": 309, "cohesive_energy_eV_per_atom": 4.93, "band_gap_eV": 2.23, "gap_is_direct": false, "least_direct_gap_eV": 2.27, "density_g_per_cm3": 2.17, "volume_Å3_per_atom": 12.23, "magnetic_order": "none", "formation_energy_with_spin_orbit_eV_per_atom": 0.128, "band_gap_with_spin_orbit_eV": 2.22, "least_direct_gap_with_spin_orbit_eV": 2.26, "covalent_groups_of_non_metals_per_formula_unit": {"C12H10N4": 1, "CNS": 2}, "dimensions_of_bonding": 1, "is_polar": false, "nearest_neighbours_Å": {"C–H": 1.08, "C–N": 1.17, "C–C": 1.38, "C–S": 1.66, "Hg–S": 2.45}, "neighbours": {"Hg": "2 S at 2.45 Å and 2 N at 2.46 Å [HgS₂N₂, with angles of 78, 98, 101 and 155°]", "C1 and C6": "1 H at 1.08 Å and 2 C at 1.38 to 1.40 Å (C–C–C 119°)", "C2, C4 and C5": "1 H at 1.08 to 1.09 Å, 1 N at 1.29 to 1.34 Å and 1 C at 1.38 to 1.46 Å (N–C–C 120 to 123°)", "C3": "3 C (2 at 1.40 and 1 at 1.46 Å)", "C7": "1 N at 1.17 Å and 1 S at 1.66 Å (N–C–S 178°)", "N1": "1 C at 1.29 Å and 1 N at 1.38 Å (C–N–N 112°)", "N2": "2 C at 1.34 Å (119° apart) and 1 Hg at 2.46 Å", "N3": "1 C at 1.17 Å", "H1, H2, H3, H4 and H5": "1 C at 1.08 to 1.09 Å", "S": "1 C at 1.66 Å and 1 Hg at 2.45 Å (C–S–Hg 97°)"}, "lowest_mixture_of_other_formulas": [{"formula": "C3H6N6", "space_group": "P2_1/c", "share_of_atoms": 0.353, "formation_energy_eV_per_atom": -0.23}, {"formula": "C", "share_of_atoms": 0.353}, {"formula": "(NH4)2S", "space_group": "Fm-3m", "share_of_atoms": 0.194, "formation_energy_eV_per_atom": -0.377, "structure_is_from": "OQMD"}, {"formula": "HgS", "space_group": "P3_221", "share_of_atoms": 0.061, "formation_energy_eV_per_atom": -0.242, "structure_is_from": "the Materials Project"}, {"formula": "(NH4)2S5", "space_group": "P2_1/c", "share_of_atoms": 0.038, "formation_energy_eV_per_atom": -0.3, "structure_is_from": "the Materials Project"}], "energy_above_that_mixture_meV_per_atom": 309}, "measured": ["Measured at 100 K: a = 14.363 Å, b = 7.025 Å, c = 16.844 Å and β = 98.10° (Mahmoudi et al., CrystEngComm, 2007; COD 7202833). The relaxed volume is 4.0% smaller. In the measured cell, the relaxed fractional coordinates put every atom but H within 0.14 Å of its measured place, and every H within 0.22 Å. A measured place of H is often rough, above all where it was found with X-rays, which hardly see H and put it too near the atom that it is bonded to."], "notes_on_the_results": {"notes": ["DFT reaches this structure both by itself and after a learned potential has taken the relaxation's first steps. No distortion of lower symmetry was looked for, except any that an order of spins or orbitals brings, so the crystal may be unstable against one.", "The strongest bonds, judged by their lengths, form chains, and the shortest contact between those is N–H at 2.55 Å. Between atoms other than H it is C–N at 3.17 Å.", "The formation energy is relative to solid Hg, graphite, N₂ molecules, H₂ molecules and orthorhombic S₈.", "No moments survive from a start with parallel spins.", "The band gap is indirect, from Γ to the zone-boundary point k = (1, 0, 0). The least direct gap lies at Γ. Here k is in the reciprocal axes of the conventional cell."]}, "run_times": {"relaxation_and_ground_state": ["The learned potential PET-MAD, first guess at the structure, which DFT may not use (66 atoms): 29 s on 4 vCPUs (AMD EPYC).", "r²SCAN+rVV10 single point, 3 runs (66 atoms): from 10 s (9 k-points) to 17 s (15 k-points, spin-polarised) on 16 vCPUs (AMD EPYC), summing to 44 s.", "r²SCAN+rVV10 relaxation, 5 runs (66 atoms): from 13 s (15 k-points, 2 steps) to 51 s (15 k-points, 15 steps) on 16 vCPUs (AMD EPYC), summing to 2.5 min.", "r²SCAN+rVV10 single point with band energies, 2 runs (66 atoms, 15 k-points): 12 s (bands at 10 k-points) and 27 s (bands at 50 k-points) on 16 vCPUs (AMD EPYC).", "r²SCAN+rVV10+SOC single point with band energies (66 atoms, 9 k-points, bands at 11 k-points): 28 s on 16 vCPUs (AMD EPYC).", "Together these used 71 vCPU-minutes."]}}